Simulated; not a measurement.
{"formula": "ZnAs2", "space_group": "P2_1/c", "property": "spin–orbit splittings at the band edges", "method": {"name": "r²SCAN with spin–orbit coupling", "program": "dft", "known_error": "In our tests on 11 semiconductors with no atom heavier than tellurium, r²SCAN's split-off energies were typically 5% under the measured ones (in Carrier and Wei, arXiv:cond-mat/0403409), while its gaps are usually too narrow, and its spin splittings have had only one test against measurement (Sakano et al., arXiv:1205.3005)."}, "notes": ["The bands, and so the gap, were made self-consistent with spin–orbit coupling, with no atom moved.", "The crystal has an inversion, which with time reversal keeps every level twofold, so no band's spins are split."], "values": {"r²SCAN_gap_without_the_coupling_eV": 0.51, "r²SCAN_gap_with_the_coupling_eV": 0.5, "valence_top_at": "Γ", "conduction_bottom_at": "Γ", "valence_spin_splitting_meV": 0, "valence_spin_splitting_coefficient_α_eV_Å": 0, "conduction_spin_splitting_meV": 0, "conduction_spin_splitting_coefficient_α_eV_Å": 0}, "measured": ["The measured band gap is 1.05 eV, a direct gap, at an unstated temperature, from exciton absorption spectra, taken here to be of the form with space group P2_1/c (quoted by Yeshchenko et al., arXiv:cond-mat/0103388, 2001).", "A measured gap includes the effects of vibrations and of spin–orbit coupling, which usually narrow it, and an optical one is lower again by the exciton's binding. Where the gap is indirect, a value that isn't said to be direct or indirect may be the lowest direct gap.", "Measured: band gap 0.92 eV.", "Measured: band gap 0.9 eV (298 K)."], "structure": {"cell": {"a": 9.272, "b": 7.691, "c": 8.016, "beta": 102.5}, "sites": [["Zn", "4e", 0.0819, 0.2492, 0.3948], ["Zn", "4e", 0.3889, 0.6004, 0.2232], ["As", "4e", 0.0669, 0.7444, 0.8923], ["As", "4e", 0.2377, 0.5127, 0.4329], ["As", "4e", 0.2433, 0.5084, 0.9365], ["As", "4e", 0.3851, 0.5758, 0.7195]], "relaxed_in": "r²SCAN", "starting_structure": "a measured one from the Crystallography Open Database"}, "ground_state": {"method": "r²SCAN", "program": "dft", "energy_above_hull_meV_per_atom": 0, "magnetic_order": "none"}, "notes_on_the_results": {"notes": ["Without the coupling, neither edge is a threefold level that lies clear of the other bands, so no split-off energy is given.", "The remaining notes are on the crystal's structure and ground state.", "At its size, the gap in r²SCAN is typically 20 to 40% too narrow, by our tests, and can be under half the real one."]}, "run_times": {"this_property": ["r²SCAN+SOC single point with band energies (24 atoms, 30 k-points, with a search for the band edges): 45 min on 16 vCPUs (AMD EPYC)."]}}